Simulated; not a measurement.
{"formula": "ScTaRu", "space_group": "I4/mmm", "property": "Mössbauer parameters", "of": {"nucleus": "99Ru"}, "method": {"name": "r²SCAN", "program": "dft", "known_error": "In our tests its isomer shifts missed 11 measured ones by 0.06 mm/s on average, of a range of 1.9."}, "notes": ["The parameters are for atoms at rest. Velocities are for the γ ray of 89.4 keV. The coupling is eQVzz, for the excited level's tabulated quadrupole moment Q of +231 mb (Stone, IAEA, INDC(NDS)-0833, 2021).", "The isomer shift is against Ru metal, from the density at the nucleus by a straight line that is fitted to the measured shifts of 11 sites. Four of those are complex ions, which we calculated in salts of our own choice. We haven't compared this nucleus's calculated couplings with measured ones.", "Spin–orbit coupling is left out, which can move the gradients at and beside Ta. In our tests it moved some heavy elements' by next to nothing, and Bi's in Bi₂Se₃ by over half."], "caution": "Some of these results are doubtful; see the notes after them.", "structure": {"cell": {"a": 3.121, "c": 23.688}, "sites": [["Sc", "4e", 0, 0, 0.0741], ["Ta", "4e", 0, 0, 0.2107], ["Ru", "4e", 0, 0, 0.3541]], "relaxed_in": "r²SCAN", "starting_structure": "a calculated one from the Alexandria database"}, "values": {"sites": {"Ru": {"isomer_shift_mm_per_s": 0.04, "quadrupole_coupling_mm_per_s": -0.07, "Vzz_1e21_V_per_m2": -0.93, "asymmetry": 0, "Vzz_axis": "along c"}}}, "ground_state": {"method": "r²SCAN", "program": "dft", "energy_above_hull_meV_per_atom": 78, "magnetic_order": "none"}, "notes_on_the_results": {"notes": ["At Ru, a coarser mesh of k-points changes the quadrupole coupling by 0.01 mm/s.", "By Löwdin's projections, Ru's d orbitals hold 7.41 electrons, and dxy + dx²−y² − (dxz + dyz)/2 − dz² is −0.04, with z along the axis of Vzz. These counts move charge from anions to cations, so they compare only between sites with like neighbours, and to about 0.03 electron. A positive imbalance makes Vzz more positive, but uneven p orbitals, which aren't counted, often outweigh it."]}, "run_times": {"this_property": ["r²SCAN single point with electric field gradients (6 atoms, 3,872 k-points): 14 s on 16 vCPUs (Intel Xeon).", "r²SCAN single point with electric field gradients (6 atoms, 1,600 k-points): 24 s on 4 vCPUs (Intel Xeon).", "r²SCAN single point (6 atoms, 1,024 k-points): 25 s on 4 vCPUs (Intel Xeon).", "Together these used 7.0 vCPU-minutes."]}}